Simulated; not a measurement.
{"formula": "Ni2RuPt", "space_group": "I-4m2", "property": "magnetocrystalline anisotropy and orbital moments", "method": {"name": "r²SCAN with spin–orbit coupling, in the projected form, by second variation, summed by tetrahedra", "program": "dft", "known_error": "On 20 ferromagnetic metals in our tests, given their measured structures and orders, it had the measured easy direction for 16 and the anisotropy constant within a factor of two for 10, but another order can reverse its sign. r²SCAN has no unique form for spins that can tilt. On 60 random magnets with small cells, in the DFT code but with smearing, older PAW data and coarser k-meshes, the spin–orbit part in its multicollinear form, which we trust less, differed from the projected form's by a median of 21%, and had the other sign for 6. In the projected form, second variation came within 10% of self-consistent runs for 56 of the 58 of those that had both."}, "notes": ["With so heavy an element, second variation can be a third off a self-consistent result.", "The anisotropy is for 0 K, and includes the dipolar energy. We haven't tested the orbital moments against measurements.", "An element's sites are numbered as they come in the structure."], "caution": "The crystal's structure or ground state is in some doubt; see the notes after the results.", "structure": {"cell": {"a": 3.649, "c": 7.519}, "sites": [["Ni", "2a", 0, 0, 0], ["Ni", "2c", 0, 0.5, 0.25], ["Ru", "2b", 0, 0, 0.5], ["Pt", "2d", 0, 0.5, 0.75]], "relaxed_in": "r²SCAN", "starting_structure": "a calculated one from the Alexandria database"}, "values": {"anisotropy_constant_MJ_per_m3": -5.74, "anisotropy_energy_meV_per_magnetic_atom": -0.9, "easy_plane_at_right_angles_to": "c", "direction_is_clear_of_the_k_point_error": true, "field_that_turns_it_out_of_the_plane_T": 44, "spin_magnetisation_T": 0.33, "orbital_moments_μB": {"spins along c": {"Ni1": 0.023, "Ni2": 0.005, "Ru": 0.029, "Pt": 0.012}, "spins along a": {"Ni1": 0.017, "Ni2": 0.021, "Ru": 0.047, "Pt": -0.014}}}, "ground_state": {"method": "r²SCAN", "program": "dft", "energy_above_hull_meV_per_atom": 116, "magnetic_order": "ferromagnetic"}, "notes_on_the_results": {"notes": ["Spin–orbit coupling is added to the collinear state by second variation. In r²SCAN the spin moments within atomic spheres are Ni1 0.26, Ni2 0.62, Ru 0.51, Pt 0.11 μB. The magnetic atoms are taken to be those of Ni2 and Ru.", "The spins lie in the plane at right angles to c. Along c they cost 0.90 meV per magnetic atom more, so K = −5.74 MJ/m³, to within about 0.27 from the k-points and how they are summed.", "In meV per magnetic atom, the energy along a less that along c is made of −0.81 from spin–orbit coupling in second variation with smearing, −0.08 from removing the smearing and +0.00 from the dipolar fields between the atoms (without a sample's shape). Half the change in each element's spin–orbit energy is Ni −0.11, Ru +0.24, Pt −0.93. That splits what two elements cause together equally between them, and would add up to the first part if second order were exact.", "Orbital moments are means over a site's atoms, projected on orthogonalised (Löwdin) atomic orbitals, in second variation, and positive where parallel to the atom's spin.", "As a magnet it has no easy axis, and so no magnetic hardness.", "The dipolar part is summed over the spin density of the run without spin–orbit coupling. It leaves out each atom's field on itself, taking an atom to be all the points that lie nearest to it.", "In its projected form, r²SCAN sees the spin density only along the direction that is being tested, so a tilt of the spins away from that direction has no exchange field.", "The finest k-mesh has 23,328 points. The directions' energies are summed on it by tetrahedra, which have no smearing but converge more slowly with the k-mesh. The density, the spin and orbital moments and the elements' shares have a Gaussian smearing of 0.1 eV. The PAW data and the cutoff, of 627 eV, are the defaults of the DFT code.", "The remaining notes are on the crystal's structure and ground state.", "DFT often gives a metal weak moments that the real one lacks, so this one's may not be real."]}, "run_times": {"this_property": ["r²SCAN single point (4 atoms, 864 k-points, spin-polarised): 43 s on 4 vCPUs (Intel Xeon).", "NumPy and SciPy, dipolar sum over the spin density: 3 s on 4 vCPUs (Intel Xeon).", "r²SCAN single point with force-theorem magnetic anisotropy, continued from the converged state, 2 runs (4 atoms, 864 k-points, spin-polarised): 4.8 min (6,912-point k-mesh for the non-self-consistent bands) and 11 min (23,328-point k-mesh for the non-self-consistent bands) on 4 vCPUs (Intel Xeon).", "Together these used 67 vCPU-minutes."]}}